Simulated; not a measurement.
{"formula": "Sr2Co12P7", "space_group": "P-6", "property": "plasma frequency and Fermi velocity", "method": {"name": "r²SCAN", "program": "The DFT code and BoltzTraP2 26.3.1", "known_error": "In our tests on 28 metals, its plasma frequencies missed the measured ones by 13% in the median and were mostly too high, most of all in the magnets Fe and FeSn, at 1.7 and 2.6 times the measured."}, "notes": ["BoltzTraP2 interpolated the bands from 234 irreducible k-points. The sums over the Fermi surface are at 300 K, without spin–orbit coupling. The plasma frequency is Drude's, unscreened. All electrons are taken to have one mean free path λ, which isn't calculated. Correlations that make electrons heavier are left out.", "These are the figures of the magnetic order that is given, and can change much with that order.", "The remaining notes are on the crystal's structure and ground state.", "r²SCAN puts the magnetic metals Cr, Fe and Co too low in energy beside many of their compounds, so one that has been made can seem unstable, most of all where that element is among its competing phases.", "r²SCAN can give a metal moments that are too large, or that the real one lacks, and can choose the wrong order."], "structure": {"cell": {"a": 9.048, "c": 3.652}, "sites": [["Sr", "1a", 0, 0, 0], ["Sr", "1d", "1/3", "2/3", 0.5], ["Co", "3j", 0.0903, 0.3891, 0], ["Co", "3j", 0.3969, 0.2158, 0], ["Co", "3k", 0.0478, 0.7604, 0.5], ["Co", "3k", 0.5522, 0.1301, 0.5], ["P", "1e", "2/3", "1/3", 0], ["P", "3j", 0.0739, 0.6364, 0], ["P", "3k", 0.2711, 0.0425, 0.5]], "relaxed_in": "r²SCAN", "starting_structure": "a guess, made by putting other elements into another crystal's structure, and relaxing or resizing it with learned potentials"}, "values": {"plasma_frequency_eV": 1.55, "rms_fermi_velocity_1e5_m_per_s": 2.07, "resistivity_times_mean_free_path_1e-16_ohm_m2": 46.2, "lowest_plasma_frequency_eV": 0.97, "highest_plasma_frequency_eV": 2.32, "resistivity_times_mean_free_path_along_best_axis_1e-16_ohm_m2": 22.5, "resistivity_times_mean_free_path_along_worst_axis_1e-16_ohm_m2": 97.6, "spin_polarisation_of_current_percent": 42}, "ground_state": {"method": "r²SCAN", "program": "dft", "energy_above_hull_meV_per_atom": 66, "magnetic_order": "ferromagnetic"}, "notes_on_the_results": {"notes": ["The plasma frequency is 0.97 eV in the ab plane and 2.32 along c, with a root mean square of 1.55.", "The resistivity times λ is 97.6 × 10⁻¹⁶ Ω m² in the ab plane and 22.5 along c, with a harmonic mean of 46.2.", "The mean plasma frequency is 1.31 eV for the majority spin and 0.83 eV for the minority spin, which add in squares. In these sums the two spins have 0.17 and 0.10 states per eV and atom, with root-mean-square velocities of 2.21 and 1.80 × 10⁵ m/s. With one relaxation time, the current's spin polarisation is 42%, in favour of the majority spin."]}, "run_times": {"this_property": ["r²SCAN single point with band energies, 7 runs (21 atoms, 504 k-points, spin-polarised): from 50 s (bands at 35 k-points) to 7.2 min (bands at 160 k-points) on 16 vCPUs, summing to 16 min.", "BoltzTraP2, band interpolation and Boltzmann transport, 3 runs (21 atoms): from 6 s (17 bands, 35 irreducible k-points) to 7 s (17 bands, 234 irreducible k-points) on 4 vCPUs (AMD EPYC), summing to 20 s.", "Together these used 4.3 vCPU-hours."]}}